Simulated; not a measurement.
{"formula": "Pd5PtCu6", "space_group": "C2/m", "property": "plasma frequency and Fermi velocity", "method": {"name": "r²SCAN", "program": "The DFT code and BoltzTraP2 26.3.1", "known_error": "In our tests on 28 metals, its plasma frequencies missed the measured ones by 13% in the median and were mostly too high, most of all in the magnets Fe and FeSn, at 1.7 and 2.6 times the measured."}, "notes": ["BoltzTraP2 interpolated the bands from 16975 irreducible k-points. The sums over the Fermi surface are at 300 K, without spin–orbit coupling. The plasma frequency is Drude's, unscreened. All electrons are taken to have one mean free path λ, which isn't calculated. Correlations that make electrons heavier are left out."], "caution": "The crystal's structure or ground state is in some doubt; see the notes after the results.", "values": {"plasma_frequency_eV": 6.08, "rms_fermi_velocity_1e5_m_per_s": 6.46, "resistivity_times_mean_free_path_1e-16_ohm_m2": 9.35, "lowest_plasma_frequency_eV": 5.32, "highest_plasma_frequency_eV": 6.45, "resistivity_times_mean_free_path_along_best_axis_1e-16_ohm_m2": 8.05, "resistivity_times_mean_free_path_along_worst_axis_1e-16_ohm_m2": 13.5}, "structure": {"cell": {"a": 4.691, "b": 8.125, "c": 8.586, "beta": 100.53}, "sites": [["Pd", "2a", 0, 0, 0], ["Pd", "4g", 0, 0.3331, 0], ["Pd", "4h", 0, 0.1667, 0.5], ["Pt", "2d", 0, 0.5, 0.5], ["Cu", "4i", 0.2527, 0, 0.7506], ["Cu", "8j", 0.2493, 0.3344, 0.7506]], "relaxed_in": "r²SCAN", "starting_structure": "a calculated one from the Alexandria database"}, "ground_state": {"method": "r²SCAN", "program": "dft", "energy_above_hull_meV_per_atom": 33, "magnetic_order": "none"}, "notes_on_the_results": {"notes": ["The plasma frequency is 6.45 eV along b, 6.41 along a and 5.32 normal to the ab plane, with a root mean square of 6.08. On their own k-mesh, these sums have 0.45 states per eV and atom at the Fermi level.", "The resistivity times λ is 8.05 × 10⁻¹⁶ Ω m² along b, 8.15 along a and 13.5 normal to the ab plane, with a harmonic mean of 9.35.", "The remaining notes are on the crystal's structure and ground state.", "Another structure of this formula, one from Alexandria in space group Cmmm, lies 28 meV per atom below the crystal."]}, "run_times": {"this_property": ["r²SCAN single point with band energies, 50 runs (12 atoms, 300 k-points): from 14 s (bands at 610 k-points) to 44 s (bands at 679 k-points) on 16 vCPUs, summing to 27 min.", "BoltzTraP2, band interpolation and Boltzmann transport, 4 runs (12 atoms, 11 bands): from 13 s (141 irreducible k-points) to 70 s (3,053 irreducible k-points) on 4 vCPUs (AMD EPYC), summing to 2.0 min.", "BoltzTraP2, band interpolation and Boltzmann transport, 2 runs (12 atoms, 11 bands): 2.5 min (7,513 irreducible k-points) and 14 min (16,975 irreducible k-points) on 32 vCPUs.", "Together these used 16 vCPU-hours."]}}